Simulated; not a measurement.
{"formula": "Li4Fe3Nb2V3O16", "space_group": "P1", "property": "relaxed structure and formation energy", "method": {"name": "r²SCAN+U (U = 2.5 eV on Fe and 1 eV on V)", "program": "dft", "known_error": "On oxides and halides with a U in our tests, it missed measured formation enthalpies by 0.03 eV per atom and volumes by 1% on average. Its competing phases and elements may have used any of our builds. Put on one zero, their energies agreed within 0.13 meV per atom in nine of ten, but about one magnetic run in fifty ended in another state."}, "notes": ["A learned potential took the relaxation's first steps, and DFT finished it. No distortion of lower symmetry was looked for, except any that an order of spins or orbitals brings, so the crystal may be unstable against one.", "The hull is built from a list of measured and predicted phases of these elements, in the same method. Most of those were relaxed by a learned potential and then loosely by DFT, which in a few left the potential's cell as it was.", "The energies of the metals with a U, and of O₂, F₂ and Cl₂, each have a shift that is fitted to measured formation enthalpies.", "A label such as Li1 counts that element's sites, in the structure's order.", "Our list of phases has no other structure of this formula, so none was compared.", "In our tests on oxides, the gap in r²SCAN with a U missed measured ones by 0.5 eV on average, and was about as often too wide as too narrow.", "r²SCAN+U can choose the wrong magnetic order, or give one to a crystal that really has none."], "caution": "Some of these results are doubtful; see the notes after them.", "values": {"formation_energy_eV_per_atom": -2.405, "energy_above_hull_meV_per_atom": 30, "band_gap_eV": 0.76, "gap_is_direct": false, "least_direct_gap_eV": 0.92, "density_g_per_cm3": 4.49, "volume_Å3_per_atom": 10.43, "magnetic_order": "ferrimagnetic", "kind_of_order_is_decided_in_this_method": false, "net_moment_μB_per_formula_unit": 7.0, "dimensions_of_bonding": 3, "is_polar": true, "nearest_neighbours_Å": {"Li–O": 1.8, "Nb–O": 1.91, "V–O": 1.93, "Fe–O": 1.95}, "neighbours": {"Li1 and Li2": "4 O at 1.80 to 1.99 Å [LiO₄ tetrahedron, uneven bonds, angles 97 to 121°]", "Li3 and Li4": "4 O at 1.97 to 1.99 Å [LiO₄ tetrahedron, angles 105 to 113°]", "Fe1, Fe2 and Fe3": "6 O at 1.95 to 2.18 Å [FeO₆ octahedron, uneven bonds, angles 81 to 100°]", "Nb1 and Nb2": "6 O at 1.91 to 2.15 Å [NbO₆ octahedron, uneven bonds, angles 76 to 100°]", "V1, V2 and V3": "6 O at 1.93 to 2.13 Å [VO₆ octahedron, uneven bonds, angles 81 to 99°]", "O1 and O6": "1 Li at 1.80 to 1.97 Å, 2 V at 1.95 to 1.96 Å and 1 Fe at 1.96 to 1.99 Å", "O2 and O12": "1 Li at 1.80 to 1.97 Å, 1 V at 1.93 to 1.95 Å and 2 Fe at 1.95 to 1.99 Å", "O3 and O7": "2 V at 1.96 to 2.13 Å, 1 Li at 1.99 Å and 1 Nb at 1.94 to 2.09 Å", "O4, O5, O8, O9, O10 and O15": "1 Nb at 1.91 to 2.13 Å, 1 Li at 1.97 to 1.98 Å, 1 V at 1.96 to 2.13 Å and 1 Fe at 1.99 to 2.15 Å", "O11": "1 V at 1.95 Å, 1 Li at 1.98 Å, 1 Fe at 2.03 Å and 1 Nb at 2.15 Å", "O13 and O16": "1 Nb at 1.94 to 2.09 Å, 1 Li at 1.97 to 1.98 Å and 2 Fe at 2.01 to 2.13 Å", "O14": "1 Nb at 1.91 Å, 1 Li at 1.98 Å, 1 V at 2.12 Å and 1 Fe at 2.18 Å"}, "shortest_distances_of_other_pairs_Å": {"Li–V": 2.8, "Li–Fe": 2.81, "Fe–V": 2.82, "V–V": 2.85, "Fe–Fe": 2.89, "Fe–Nb": 3.12, "Nb–V": 3.12, "Li–Nb": 3.38, "Li–Li": 3.5}, "lowest_mixture_of_other_formulas": [{"formula": "Li3VO4", "space_group": "Pmn2_1", "share_of_atoms": 0.286, "formation_energy_eV_per_atom": -2.5, "structure_is_from": "the Materials Project"}, {"formula": "FeV2O4", "space_group": "Fddd", "share_of_atoms": 0.25, "formation_energy_eV_per_atom": -2.248}, {"formula": "LiNbO3", "space_group": "R3c", "share_of_atoms": 0.179, "formation_energy_eV_per_atom": -2.885, "structure_is_from": "the Materials Project"}, {"formula": "FeNb2O6", "space_group": "Pbcn", "share_of_atoms": 0.161, "formation_energy_eV_per_atom": -2.718, "structure_is_from": "the Materials Project"}, {"formula": "Fe3O4", "space_group": "Imma", "share_of_atoms": 0.125, "formation_energy_eV_per_atom": -1.65, "structure_is_from": "the Materials Project"}], "energy_above_that_mixture_meV_per_atom": 30}, "structure": {"cell": {"a": 5.909, "b": 5.918, "c": 9.646, "alpha": 89.53, "beta": 89.67, "gamma": 59.98}, "sites": [["Li", "1a", 0, 0, 0], ["Li", "1a", -0.0014, 0.0006, 0.4994], ["Li", "1a", 0.3291, 0.3349, 0.5886], ["Li", "1a", 0.6631, 0.6669, 0.088], ["Fe", "1a", 0.6547, 0.165, 0.2711], ["Fe", "1a", 0.8174, 0.348, 0.7727], ["Fe", "1a", 0.8297, 0.8296, 0.7736], ["Nb", "1a", 0.3294, 0.3311, 0.9953], ["Nb", "1a", 0.6666, 0.6621, 0.4951], ["V", "1a", 0.1744, 0.6575, 0.2743], ["V", "1a", 0.1707, 0.1775, 0.2742], ["V", "1a", 0.3434, 0.8319, 0.7726], ["O", "1a", 0.0041, 0.0011, 0.1869], ["O", "1a", 0.0026, 1.0006, 0.6863], ["O", "1a", 0.0365, 0.4776, 0.1469], ["O", "1a", 0.1696, 0.6665, 0.8981], ["O", "1a", 0.1649, 0.1714, 0.8985], ["O", "1a", 0.3294, 0.335, 0.3844], ["O", "1a", 0.3355, 0.8395, 0.3969], ["O", "1a", 0.4822, 0.0369, 0.1429], ["O", "1a", 0.4734, 0.4866, 0.1479], ["O", "1a", 0.514, 0.5214, 0.6425], ["O", "1a", 0.5122, 0.964, 0.6482], ["O", "1a", 0.6597, 0.671, 0.8842], ["O", "1a", 0.6632, 0.1692, 0.8996], ["O", "1a", 0.8308, 0.338, 0.3992], ["O", "1a", 0.8356, 0.8305, 0.399], ["O", "1a", 0.9592, 0.5225, 0.6462]], "relaxed_in": "r²SCAN+U (U = 2.5 eV on Fe and 1 eV on V)", "before_relaxation": {"source": "a calculated one from the Materials Project", "space_group": "P1", "cell": {"a": 6.003, "b": 6.024, "c": 9.785, "alpha": 89.96, "beta": 89.73, "gamma": 60.61}, "sites": [["Li", "1a", 0, 0, 0], ["Li", "1a", 0.0001, 0.0026, 0.4995], ["Li", "1a", 0.3149, 0.3435, 0.5909], ["Li", "1a", 0.6465, 0.6741, 0.0901], ["Fe", "1a", 0.6505, 0.1719, 0.2767], ["Fe", "1a", 0.8191, 0.345, 0.7765], ["Fe", "1a", 0.8226, 0.8304, 0.7753], ["Nb", "1a", 0.3292, 0.3328, 0.9928], ["Nb", "1a", 0.6657, 0.6638, 0.4936], ["V", "1a", 0.165, 0.6594, 0.275], ["V", "1a", 0.1692, 0.1782, 0.268], ["V", "1a", 0.341, 0.8289, 0.7674], ["O", "1a", 0.0117, 0.0038, 0.1894], ["O", "1a", 0.0133, 0.9846, 0.689], ["O", "1a", 0.0231, 0.4757, 0.1476], ["O", "1a", 0.1556, 0.6664, 0.8961], ["O", "1a", 0.1676, 0.1662, 0.8989], ["O", "1a", 0.296, 0.3363, 0.3845], ["O", "1a", 0.3348, 0.8405, 0.395], ["O", "1a", 0.4519, 0.0448, 0.1427], ["O", "1a", 0.4561, 0.4916, 0.1455], ["O", "1a", 0.4891, 0.545, 0.6413], ["O", "1a", 0.503, 0.9713, 0.6511], ["O", "1a", 0.6223, 0.699, 0.8829], ["O", "1a", 0.6614, 0.1613, 0.9015], ["O", "1a", 0.8321, 0.3406, 0.4032], ["O", "1a", 0.8318, 0.8342, 0.4005], ["O", "1a", 0.9444, 0.538, 0.6473]]}}, "notes_on_the_results": {"notes": ["Through its 4 O, each Li shares edges with 0 to 2 Fe and 0 to 2 V, and corners with 1 to 5 Fe, 3 Nb and 1 to 5 V. Through its 6 O, Fe1 shares edges with 1 Li, 1 Nb and 4 V, and corners with 4 Li and 2 Nb. Through their 6 O, Fe2 and Fe3 each share edges with 1 Li, 2 Fe, 1 Nb and 2 V, and corners with 4 Li and 2 Nb. Through its 6 O, Nb1 shares edges with 1 Fe and 2 V, and corners with 6 Li, 4 Fe and 2 V. Through its 6 O, Nb2 shares edges with 2 Fe and 1 V, and corners with 6 Li, 2 Fe and 4 V. Through their 6 O, V1 and V2 each share edges with 1 Li, 2 Fe, 1 Nb and 2 V, and corners with 4 Li and 2 Nb. Through its 6 O, V3 shares edges with 1 Li, 4 Fe and 1 Nb, and corners with 4 Li and 2 Nb.", "The formation energy is relative to bcc Li, Fe's fitted energy, bcc Nb, V's fitted energy and O₂'s fitted energy.", "The magnetic order is undecided, since the lowest states are too close to rank with confidence.", "Occupations of the d shells' natural orbitals, out of 1 for each spin, with U = 2.5 eV on Fe and 1 eV on V: Fe1, majority 1.00 × 3, 0.99 × 2 and minority 0.29, 0.25, 0.15, 0.09, 0.08; Fe2, majority 1.00 × 3, 0.99 × 2 and minority 0.30, 0.25, 0.13, 0.08, 0.07; Fe3, majority 1.00 × 3, 0.99 × 2 and minority 0.28, 0.25, 0.12, 0.09, 0.08; V1, majority 0.99, 0.92, 0.29, 0.22, 0.17 and minority 0.24, 0.20, 0.11, 0.08, 0.07. Other sites are left out.", "The electrons with a U may settle in several states, and this is the lowest that a search found in this cell.", "The band gap runs from the top of the valence bands at the zone-boundary point k = (0.5, 0.5, 0.5) in the majority spin to the bottom of the conduction bands at the zone-boundary point k = (0, 0, 0.5) in the other. The least direct gap within one spin lies at the zone-boundary point k = (0.5, 0, 0). Here k is in the reciprocal axes of the conventional cell."]}, "run_times": {"relaxation_and_ground_state": ["The learned potential PET-OMat, first guess at the structure, which DFT may not use (28 atoms): 14 s on 4 vCPUs (AMD EPYC).", "r²SCAN+U single point, 108 runs (spin-polarised): from 16 s (28 atoms, 32 k-points, light settings) to 10 min (56 atoms, 84 k-points) on 16 vCPUs, summing to 2.2 h.", "r²SCAN+U single point (28 atoms, 32 k-points, light settings): 28 s on 4 vCPUs (Intel Xeon).", "r²SCAN+U search for the lowest filling of the orbitals, 4 runs (28 atoms, 12 k-points, spin-polarised, light settings): 1.7 to 26 min each on 4 vCPUs, summing to 39 min.", "r²SCAN+U relaxation, 14 runs (spin-polarised): from 2.4 min (28 atoms, 168 k-points, 2 steps) to 17 min (56 atoms, 45 k-points, 22 steps) on 16 vCPUs, summing to 90 min.", "r²SCAN+U single point, 2 runs (spin-polarised, light settings): 3.3 min (56 atoms, 54 k-points) and 6.6 min (28 atoms, 108 k-points) on 16 vCPUs (Intel Xeon).", "r²SCAN+U single point with band energies, 2 runs (28 atoms, 168 k-points, spin-polarised): 2.9 min (bands at 66 k-points) and 4.0 min (bands at 263 k-points) on 16 vCPUs (Intel Xeon).", "Together these used 67 vCPU-hours."]}}